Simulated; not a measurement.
{"formula": "HfB2O5", "space_group": "P2_1/c", "property": "relaxed structure and ground state", "method": {"name": "vdW-DF2", "program": "VASP 6.6.1", "in_general": "The crystal is relaxed with density functional theory in VASP, a plane-wave PAW code, using vdW-DF2, a nonlocal van der Waals functional, with spin. DFT starts from a learned potential's guess (PET-MAD or PET-OMat) where that lies near the starting structure, and from the starting structure too where the guess goes far. A few collinear magnetic orders are tried wherever a moment survives, and the relaxation keeps the starting symmetry unless such an order lowers it. All this is at 0 K, for perfectly ordered crystals, without zero-point energy, spin–orbit coupling or a Hubbard U. VASP gives the energies, forces and stresses, and our own optimiser moves the atoms and the cell, with the stress corrected for the finite cutoff."}, "values": {"volume_Å3_per_atom": 8.99, "density_g_per_cm3": 6.47, "formation_energy_eV_per_atom": -3.008, "band_gap_eV": 4.24, "least_direct_gap_eV": 4.36, "magnetic_order": "none"}, "structure": {"cell": {"a": 4.474, "b": 7.039, "c": 9.135, "beta": 90.75}, "sites": [["Hf", "4e", 0.0014, 0.1127, 0.1706], ["B", "4e", 0.4667, 0.0861, 0.6656], ["B", "4e", 0.472, 0.7301, 0.5763], ["O", "4e", 0.2147, 0.5891, 0.8206], ["O", "4e", 0.2316, 0.5989, 0.5321], ["O", "4e", 0.3072, 0.1553, 0.808], ["O", "4e", 0.3306, 0.604, 0.1503], ["O", "4e", 0.3498, 0.2211, 0.5548]], "relaxed_in": "vdW-DF2", "starting_structure": "a calculated one from the Materials Project", "before_relaxation": {"space_group": "P2_1/c", "cell": {"a": 4.373, "b": 6.889, "c": 8.959, "beta": 90.62}, "sites": [["Hf", "4e", 0.0008, 0.1119, 0.1705], ["B", "4e", 0.464, 0.0869, 0.6668], ["B", "4e", 0.4731, 0.7287, 0.5762], ["O", "4e", 0.2123, 0.5904, 0.8201], ["O", "4e", 0.2306, 0.5965, 0.5317], ["O", "4e", 0.3034, 0.155, 0.8086], ["O", "4e", 0.329, 0.6052, 0.1508], ["O", "4e", 0.3464, 0.2224, 0.5553]]}}, "notes_on_the_results": {"notes": ["Relaxed HfB₂O₅: space group P2_1/c, 32 atoms in the primitive cell, 8.99 Å³ per atom, 6.47 g/cm³", "Neighbours: Hf has 8 O at 2.12 to 2.46 Å [2 more O at 3.30 to 3.39 Å]. B1 and B2 have 4 O at 1.43 to 1.57 Å. O1 and O2 have 1 B at 1.43 to 1.47 Å and 2 Hf at 2.12 to 2.31 Å. O3 has 2 B at 1.53 and 1.57 Å (113° apart) and 2 Hf at 2.35 and 2.46 Å. O4 and O5 have 2 B at 1.48 to 1.49 Å (121 to 125° apart) and 1 Hf at 2.23 Å. The shortest Hf–Hf distance is 3.50 Å.", "Formation energy: −3.008 eV per atom, from hcp Hf (space group P6_3/mmc), α-rhombohedral B (space group R-3m) and O₂ molecules.", "Magnetism: no moments survive from a start with parallel spins.", "Band gap (vdW-DF2): 4.24 eV, indirect, from the zone-boundary point k = (0.5, 0, 0) to Γ. The least direct gap is 4.36 eV, at a point near k = (0, 0.2, 0). Here k is in the reciprocal axes of the conventional cell."]}, "run_times": {"this_calculation": ["The learned potential PET-MAD, first guess at the structure, which DFT may not use (32 atoms): 17 s on 4 vCPUs (Intel Xeon).", "VASP, vdW-DF2 single point, 2 runs (32 atoms): 1.8 min (72 k-points) and 2.1 min (16 k-points, spin-polarised, light settings) on 32 vCPUs (AMD EPYC).", "The learned potential PET-OMat, finite-difference Hessian to precondition DFT's relaxation (32 atoms): 11 s on 4 vCPUs (Intel Xeon).", "VASP, vdW-DF2 relaxation (32 atoms, 16 k-points, 6 steps): 6.3 min on 32 vCPUs (AMD EPYC).", "VASP, vdW-DF2 single point with band energies (32 atoms, 36 k-points, bands at 121 k-points): 7.5 min on 32 vCPUs (AMD EPYC).", "Together these used 9.5 vCPU-hours."]}}